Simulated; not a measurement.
{"formula": "C14H10N4O6", "space_group": "P2_1/c", "property": "refractive index and optical absorption", "method": {"name": "r²SCAN+rVV10 by independent particles, moved to HSE06's gap, without excitons, local fields, phonons or spin–orbit coupling", "program": "dft", "known_error": "In our tests on three crystals of molecules or rare-gas atoms the refractive index was 6 to 9% too high, partly because their relaxed cells are denser than the measured ones."}, "notes": ["Local fields, which are strong in a molecule or a molecular ion, would lower the index most along its bonds, and can halve the birefringence, though they hardly changed a carbonate's.", "The onsets rest on HSE06's gap, which is too narrow in such crystals, and leave out excitons, which lower a real edge and so take back much of that error, or reverse it. In our two tests, that gap lay 0.3 and 0.4 eV above the measured edge of absorption.", "Coordinates of k are in the reciprocal axes of the conventional cell."], "caution": "The crystal's structure or ground state is in some doubt; see the notes after the results.", "values": {"refractive_index_at_long_wavelengths": 1.9, "electronic_permittivity": 3.6, "refractive_index_at_589_nm": 2.02, "refractive_index_at_589_nm_by_polarisation": {"along b": 1.69, "at 4° from a": 1.95, "nearly perpendicular to the ab plane": 2.37}, "birefringence_at_long_wavelengths": 0.501, "birefringence_at_589_nm": 0.684, "abbe_number": 6.4, "onset_of_direct_absorption_at_1_per_μm_eV": 2.95, "onset_above_band_gap_eV": 0.14, "onset_of_direct_absorption_at_10_per_μm_eV": 2.95, "direct_absorption_at_589_nm_per_μm": 0, "efficiency_of_an_ideal_solar_cell_0.5_μm_thick_by_direct_absorption_percent": 4.0}, "structure": {"cell": {"a": 4.772, "b": 9.325, "c": 14.889, "beta": 99.83}, "sites": [["C", "4e", 0.0177, 0, 0.2213], ["C", "4e", 0.0787, 0.0159, 0.3884], ["C", "4e", 0.0798, 0.5565, 0.2027], ["C", "4e", 0.1131, 0.536, 0.3659], ["C", "4e", 0.3099, 0.6514, 0.2142], ["C", "4e", 0.3415, 0.6303, 0.3755], ["C", "4e", 0.4423, 0.6887, 0.3013], ["H", "4e", 0.0408, 0.4915, 0.4249], ["H", "4e", 0.1981, 0.5718, 0.7317], ["H", "4e", 0.2866, 0.5202, 0.0505], ["H", "4e", 0.3813, 0.6992, 0.1558], ["H", "4e", 0.3824, 0.2363, 0.6875], ["O", "4e", 0.2868, 0.2283, 0.0239], ["O", "4e", 0.3328, 0.5186, 0.9003], ["O", "4e", 0.3583, 0.6404, 0.5311], ["N", "4e", 0.0691, 0.5188, 0.0424], ["N", "4e", 0.4809, 0.6695, 0.467]], "relaxed_in": "r²SCAN+rVV10", "starting_structure": "a measured one from the Crystallography Open Database"}, "ground_state": {"method": "r²SCAN+rVV10", "program": "dft", "energy_above_hull_meV_per_atom": 412, "magnetic_order": "none"}, "notes_on_the_results": {"notes": ["Every transition is moved up by 0.88 eV, which makes the least direct gap 2.95 eV, as in HSE06. The band gap in HSE06 is 2.80 eV, and without phonons nothing is absorbed between the two.", "The transition across r²SCAN+rVV10's least direct gap, at a point near k = (0.43, 0, −0.43), is weak: its Kane energy 2|p|²/m is 0.53 eV, as a mean over polarisations. That is summed over the 2 transitions within about 0.03 eV of the lowest. The first transition at that point whose mean Kane energy is 1 eV or more lies 1.19 eV higher. But absorption is strong just above that gap, so the transition across the least direct gap doesn't describe the edge.", "The polarisations' onsets lie close together: their spread, from where one reaches 1 per μm to where all do, is 0.02 eV.", "Up to 10 eV, the mean ε₂, smoothed by 0.1 eV, has 6 peaks, of which the lowest in energy and the most prominent are 3.6 at 3.0 eV, 2.7 at 4.2 eV, 4.4 at 4.7 eV and 3.4 at 6.3 eV.", "Sunlight (AM1.5G) offers 3.1 mA/cm² above the band gap of 2.80 eV, of which a film 500 nm thick on a mirror, with no reflection at its front, absorbs 1.7 by direct transitions. With only the radiative loss of a perfect absorber with that gap, a film's efficiency would be 4.0%.", "The remaining notes are on the crystal's structure and ground state.", "Its volume ends 6% smaller than in the measured structure from which it began. The calculation leaves out thermal and zero-point expansion.", "In our tests on crystals of molecules, so narrow a gap in r²SCAN+rVV10 was typically 25 to 40% narrower than HSE06's, which may itself be too narrow."]}, "run_times": {"this_property": ["HSE06 single point with band energies (68 atoms, 20 k-points, bands at 7 k-points): 56 s on 32 vCPUs (Intel Xeon).", "r²SCAN+rVV10 single point with independent-particle optics (68 atoms, 36 k-points, 18-point k-mesh for the optics, 283 bands, k·p interpolation between the k-points): 46 s on 16 vCPUs (Intel Xeon).", "r²SCAN+rVV10 single point with independent-particle optics (68 atoms, 36 k-points, 1 k-point for the optics, 87 empty bands): 32 s on 16 vCPUs (AMD EPYC).", "Together these used 51 vCPU-minutes."]}}